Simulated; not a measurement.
{"formula": "Hf3Ni2Ir", "space_group": "Cmmm", "property": "relaxed structure and formation energy", "method": {"name": "r²SCAN", "program": "dft", "known_error": "On alloys and other crystals with few anions or none in our tests, it missed measured formation enthalpies by 0.05 eV per atom and volumes by 1.5% on average. Its competing phases and elements may have used any of our builds. Put on one zero, their energies agreed within 0.13 meV per atom in nine of ten, but about one magnetic run in fifty ended in another state."}, "notes": ["A learned potential took the relaxation's first steps, and DFT finished it. No distortion of lower symmetry was looked for, except any that an order of spins or orbitals brings, so the crystal may be unstable against one.", "The values with spin–orbit coupling rest on a further run, with no atom moved. All the others leave it out.", "The hull is built from a list of measured and predicted phases of these elements, in the same method. Most of those were relaxed by a learned potential and then loosely by DFT, which in a few left the potential's cell as it was.", "In our tests the cohesive energies of 22 transition metals missed by 0.4 eV per atom on average, and a compound carries its elements' errors in proportion.", "The states at the Fermi level are averaged over about 0.1 eV.", "A label such as Hf1 counts that element's sites, in the structure's order.", "The formation energy is relative to hcp Hf, ferromagnetic fcc Ni and fcc Ir.", "Our list of phases has no other structure of this formula, so none was compared."], "values": {"formation_energy_eV_per_atom": -0.61, "energy_above_hull_meV_per_atom": 76, "cohesive_energy_eV_per_atom": 6.53, "band_gap_eV": 0.0, "states_at_fermi_level_per_eV_per_atom": 0.63, "unenhanced_sommerfeld_coefficient_mJ_per_K2_per_mol_of_atoms": 1.48, "density_g_per_cm3": 14.29, "volume_Å3_per_atom": 16.37, "magnetic_order": "none", "formation_energy_with_spin_orbit_eV_per_atom": -0.62, "band_gap_with_spin_orbit_eV": 0.0, "states_at_fermi_level_with_spin_orbit_per_eV_per_atom": 0.62, "dimensions_of_bonding": 3, "is_polar": false, "nearest_neighbours_Å": {"Hf–Ni": 2.63, "Hf–Ir": 2.75}, "neighbours": {"Hf1": "4 Ni at 2.63 Å, 4 Ir at 2.75 Å and 6 Hf (2 at 3.17 and 4 at 3.27 Å)", "Hf2": "6 Ni (4 at 2.76 and 2 at 2.89 Å), 2 Ir at 2.86 Å and 6 Hf (2 at 3.10, 2 at 3.17 and 2 at 3.27 Å)", "Ni": "8 Hf (2 at 2.63, 4 at 2.76 and 2 at 2.89 Å), 2 Ir at 3.08 Å and 2 Ni at 3.17 Å", "Ir": "8 Hf (4 at 2.75 and 4 at 2.86 Å), 4 Ni at 3.08 Å and 2 Ir at 3.17 Å"}, "lowest_mixture_of_other_formulas": [{"formula": "Hf2NiIr", "space_group": "P2_1/m", "share_of_atoms": 0.667, "formation_energy_eV_per_atom": -0.779, "structure_is_by_analogy": true}, {"formula": "HfNi", "space_group": "Cmcm", "share_of_atoms": 0.333, "formation_energy_eV_per_atom": -0.5, "structure_is_from": "the Materials Project"}], "energy_above_that_mixture_meV_per_atom": 76}, "structure": {"cell": {"a": 4.492, "b": 13.811, "c": 3.166}, "sites": [["Hf", "2a", 0, 0, 0], ["Hf", "4i", 0, 0.3275, 0], ["Ni", "4j", 0, 0.1522, 0.5], ["Ir", "2c", 0.5, 0, 0.5]], "relaxed_in": "r²SCAN", "before_relaxation": {"source": "a calculated one from the Alexandria database", "space_group": "Cmmm", "cell": {"a": 4.506, "b": 13.713, "c": 3.235}, "sites": [["Hf", "2a", 0, 0, 0], ["Hf", "4i", 0, 0.3291, 0], ["Ni", "4j", 0, 0.1566, 0.5], ["Ir", "2c", 0.5, 0, 0.5]]}}, "notes_on_the_results": {"notes": ["No lower state came from starting with parallel or opposed spins. The first, coarse run had moments, which died in the relaxation."]}, "run_times": {"relaxation_and_ground_state": ["The learned potential PET-OMat, first guess at the structure, which DFT may not use (6 atoms): 6 s on 4 vCPUs (AMD EPYC).", "r²SCAN single point, 11 runs: from 7 s (6 atoms, 96 k-points, spin-polarised) to 73 s (12 atoms, 168 k-points, spin-polarised, light settings) on 4 vCPUs, summing to 5.0 min.", "r²SCAN single point (12 atoms, 168 k-points, spin-polarised, light settings): 9 s on 16 vCPUs (AMD EPYC).", "r²SCAN relaxation, 2 runs (6 atoms, 384 k-points, spin-polarised, 7 steps): 21 to 23 s each on 16 vCPUs (Intel Xeon).", "r²SCAN single point with band energies (6 atoms, 432 k-points, bands at 359 k-points): 19 s on 16 vCPUs (Intel Xeon).", "r²SCAN single point with density of states (6 atoms, 243 k-points, 1,944-point k-mesh for the density of states): 31 s on 4 vCPUs (AMD EPYC).", "r²SCAN+SOC single point with density of states (6 atoms, 243 k-points, 1,944-point k-mesh for the density of states): 31 s on 16 vCPUs (Intel Xeon).", "Together these used 50 vCPU-minutes."]}}